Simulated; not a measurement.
{"formula": "Nb2Te3", "space_group": "C2/m", "property": "lattice thermal conductivity", "of": {"temperature_K": 600}, "method": {"name": "the phonons' Boltzmann equation with three-phonon, four-phonon and isotope scattering but none by electrons, and wave-like tunnelling between branches, on forces from r²SCAN+rVV10", "program": "The DFT code, phono3py 4.13 and FourPhonon 1.3, with our own scripts for the force constants", "known_error": "In our test on six metals, against the lattice's part in published calculations that have the electrons' scattering, three came within 15% and three were about 2 to 4 times too high, and four carbides and nitrides that we checked for their high values were 4 to 9 times too high."}, "notes": ["The conductivity is a mean over directions, for the perfect lattice as it is at 0 K, whether or not that survives to this temperature.", "The force constants were fitted to the forces in 142 randomly displaced supercells, without the long-range forces of Born charges, which need a gap.", "The strongest bonds set the cubic forces' share, which says little of a loosely held atom.", "The carriers' medians are weighted by the heat that each mode carries, and that of the free path needn't be the product of the other two. These medians follow whichever modes still carry the heat, so more scattering can raise them.", "The carriers' speed along a direction is only its part that way, and the figures that name no direction are of the mean.", "Branches are counted from the lowest at each wavevector.", "The phonons' mesh has 850 wavevectors, and a listed mode's share of the heat is that of all its equivalent wavevectors together. The modes nearest Γ also stand for the longer waves that the mesh misses, so their shares, and those of the lowest frequencies, depend on the mesh.", "Tunnelling between branches is in the conductivity, and is left out of the shares of the heat and of the medians.", "The grains' walls are taken to scatter every phonon. The values by axis within one grain have the bulk crystal's tunnelling.", "An element's sites are numbered in the order in which the structure lists them.", "The heat capacity and the diffusivity too are the vibrations' alone.", "The supercells' electrons are smeared by 0.2 eV, which weakens any anomaly that comes from the Fermi surface.", "Wavevectors q are in the reciprocal axes of the conventional cell.", "The values leave out spin–orbit coupling."], "structure": {"cell": {"a": 15.151, "b": 3.696, "c": 10.544, "beta": 122.94}, "sites": [["Nb", "4i", 0.1684, 0, 0.3836], ["Nb", "4i", 0.2565, 0, 0.1267], ["Te", "4i", 0.09, 0, 0.8247], ["Te", "4i", 0.3727, 0, 0.4579], ["Te", "4i", 0.376, 0, 0.8478]], "relaxed_in": "r²SCAN+rVV10", "starting_structure": "a calculated one from the Materials Project"}, "values": {"conductivity_W_per_m_K": 1.3, "conductivity_by_axis_W_per_m_K": {"a": 0.96, "b": 1.7, "c": 1.5}, "principal_conductivities_W_per_m_K": [0.57, 1.5, 1.7], "isotopically_pure_conductivity_W_per_m_K": 1.3, "conductivity_in_100_nm_grains_W_per_m_K": 1.0, "conductivity_by_axis_within_one_100_nm_grain_W_per_m_K": {"a": 0.8, "b": 1.4, "c": 1.2}, "frequency_below_which_heat_is_carried_in_100_nm_grains_cm-1": {"50%": 47, "90%": 108}, "percent_of_heat_by_the_lowest_three_branches_in_100_nm_grains": 61, "lattice_thermal_diffusivity_mm2_per_s": 0.76, "isochoric_heat_capacity_MJ_per_m3_K": 1.65, "heat_carriers": {"median_free_path_nm": 11, "median_speed_km_per_s": 1.9, "median_lifetime_ps": 5.0, "percent_of_heat_capacity_that_carries_half_the_heat": 1.1}, "heat_carriers_along_the_best_direction": {"median_speed_km_per_s": 1.6, "median_lifetime_ps": 3.9, "percent_of_heat_capacity_that_carries_half_the_heat": 1.0}, "heat_carriers_along_the_worst_direction": {"median_speed_km_per_s": 0.92, "median_lifetime_ps": 4.5, "percent_of_heat_capacity_that_carries_half_the_heat": 0.8}, "frequency_below_which_heat_is_carried_cm-1": {"50%": 39, "90%": 100}, "percent_of_heat_by_frequency_cm-1": {"0 to 20": 17, "20 to 40": 35, "40 to 60": 18, "60 to 80": 11, "80 to 100": 9, "100 to 120": 4, "120 to 140": 2, "over 140": 4}, "percent_of_heat_by_branch": {"1": 18, "2": 27, "3": 23, "4": 7, "5": 4, "6": 4, "7 to 30": 17}, "modes_that_carry_the_most_heat": [{"branch": 3, "at": "q = (1/5, 0, −1/5)", "equivalent_wavevectors": 2, "frequency_cm-1": 27, "speed_km_per_s": 4.2, "lifetime_ps": 23, "percent_of_heat": 3.2}, {"branch": 3, "at": "q = (0, 1/17, 0)", "equivalent_wavevectors": 2, "frequency_cm-1": 22, "speed_km_per_s": 4.0, "lifetime_ps": 30, "percent_of_heat": 3.0}, {"branch": 3, "at": "q = (1/5, 1/17, 0)", "equivalent_wavevectors": 4, "frequency_cm-1": 26, "speed_km_per_s": 3.8, "lifetime_ps": 14, "percent_of_heat": 2.2}, {"branch": 2, "at": "q = (1/5, 1/17, 0)", "equivalent_wavevectors": 4, "frequency_cm-1": 19, "speed_km_per_s": 3.1, "lifetime_ps": 20, "percent_of_heat": 2.1}, {"branch": 2, "at": "q = (1/5, 1/17, −1/5)", "equivalent_wavevectors": 4, "frequency_cm-1": 19, "speed_km_per_s": 2.4, "lifetime_ps": 26, "percent_of_heat": 1.8}, {"branch": 1, "at": "q = (0, 1/17, 0)", "equivalent_wavevectors": 2, "frequency_cm-1": 10, "speed_km_per_s": 1.9, "lifetime_ps": 74, "percent_of_heat": 1.6}, {"branch": 3, "at": "q = (0, 0, 1/5)", "equivalent_wavevectors": 2, "frequency_cm-1": 30, "speed_km_per_s": 4.1, "lifetime_ps": 14, "percent_of_heat": 1.6}, {"branch": 1, "at": "q = (1/5, 1/17, −1/5)", "equivalent_wavevectors": 4, "frequency_cm-1": 15, "speed_km_per_s": 1.9, "lifetime_ps": 33, "percent_of_heat": 1.4}], "heat_capacity_weighted_anharmonic_linewidth_percent_of_frequency": 3.4, "cubic_forces_at_classical_thermal_displacements_percent_of_harmonic": 23, "four_phonon_percent_of_heat_carrying_phonons_scattering": 9, "tunnelling_percent_of_conductivity": 13}, "ground_state": {"method": "r²SCAN+rVV10", "program": "dft", "energy_above_hull_meV_per_atom": 19, "magnetic_order": "none"}, "notes_on_the_results": {"notes": ["The direction of the lowest principal value lies 7° from the normal to b and c.", "In r²SCAN+rVV10 the crystal has no gap, or one of under 0.1 eV. Heat that electrons carry, which is most of a good metal's, is left out, and so is their scattering of phonons. In our test, InAs, InSb and black phosphorus, whose calculated gaps are under 0.1 eV, came within 13% of their measured conductivities. Cu, TiC and θ-TaN came within 15% of the lattice's part in published calculations that have that scattering, but W was 4 times as high. Al was about 2 to 3.5 times as high as published even without it. TiN, HfN, TaC and NbC, which were checked for their high values, were 4 to 9 times as high as published lattice parts.", "The conductivity would be 10% higher without four-phonon scattering, and 2% lower in the relaxation-time approximation.", "Our own correction for the longest sound waves, which phono3py's mesh samples poorly, gives 11% of the conductivity.", "Tunnelling isn't calculated again for the mean values without four-phonon scattering, with one isotope of each element and in grains, but is held at 0.16 W/(m K).", "By the fitted force constants, the lowest optical mode at Γ is 50 cm⁻¹, moving the atoms mostly along a, with 58% of its kinetic energy on Te (29% on Te2 and 21% on Te1) and 42% on Nb (30% on Nb1 and 12% on Nb2); and the lowest mode of the waves that double the cell, at q = (0, 0, 1/2), is 23 cm⁻¹, moving the atoms mostly along a, with 53% of its kinetic energy on Te (45% on Te2) and 47% on Nb (45% on Nb1). Under 40 cm⁻¹ the fit can be off by tens of cm⁻¹, and can hide a weak instability.", "A separate calculation of its harmonic spectrum, by frozen waves, found no imaginary mode at its own wavevectors."]}, "run_times": {"this_property": ["Drawing of randomly displaced supercells: 1 s on 4 vCPUs (AMD EPYC).", "r²SCAN+rVV10 single point, 146 runs: from 15 s (30 atoms, 3×3×3 k-mesh) to 79 s (50 atoms, 40 k-points) on 16 vCPUs (AMD EPYC), summing to 81 min.", "phono3py and FourPhonon, phonon Boltzmann transport with three-phonon scattering and randomly sampled four-phonon processes, after a fit of force constants to given forces (10 atoms, 850 three-phonon q-points): 6.2 min on 16 vCPUs (AMD EPYC).", "Together these used 23 vCPU-hours."]}}